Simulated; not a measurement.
{"formula": "Ag2HgSiSe4", "space_group": "I-42m", "property": "second-order optical susceptibility", "method": {"name": "r²SCAN perturbation theory to third order, for the electrons at low frequency with the ions held, on the structure from r²SCAN+rVV10", "program": "The DFT code, with our own scripts for the figures over directions", "known_error": "The error of these figures isn't known, since our tests against measurement counted no such run."}, "notes": ["The response has local fields but no excitons, and keeps r²SCAN's own gap, which is about 0.3 eV on its k-mesh, though a mesh can miss the band edges.", "A direction in square brackets is a lattice vector's.", "The values leave out spin–orbit coupling.", "The remaining notes are on the crystal's structure and ground state.", "The ground state's two gaps alone don't show whether spin–orbit coupling has inverted the bands.", "r²SCAN+rVV10 puts Cu's and Ag's filled d levels too high, so such a compound's gap is typically 0.6 to 1.1 eV too narrow, and can close."], "caution": "Some of these results are doubtful; see the notes after them.", "structure": {"cell": {"a": 5.827, "c": 11.976}, "sites": [["Ag", "4d", 0, 0.5, 0.25], ["Hg", "2a", 0, 0, 0], ["Si", "2b", 0, 0, 0.5], ["Se", "8i", 0.22, 0.22, 0.3834]], "relaxed_in": "r²SCAN+rVV10", "starting_structure": "a calculated one, made by putting other elements into a structure from the Materials Project or the Crystallography Open Database and relaxing it with the learned potential PET-OMat"}, "values": {"powder_d_pm_per_V": null, "largest_d_with_pump_and_harmonic_polarised_alike_pm_per_V": null}, "ground_state": {"method": "r²SCAN+rVV10", "program": "dft", "energy_above_hull_meV_per_atom": 29, "magnetic_order": "none"}, "notes_on_the_results": {"notes": ["This run failed a check, so its figures are only in these notes, as calculated, and aren't given as values. In r²SCAN+rVV10 the least direct gap is only 0.38 eV, which is too small for us to rely on a response of third order. The program's own bound on the numerical error of its third-order response, in r²SCAN, stayed over a quarter of the largest entry on the meshes that were tried.", "d = χ⁽²⁾/2 in pm/V, with x, y and z along a, b and c: d₁₄ = −78.5, and symmetry gives the rest.", "Kurtz and Perry's root mean square over orientations, as for a powder, is 66.3 pm/V. With the pump and its harmonic polarised alike, d reaches 90.6 pm/V, along [221].", "The electrons' refractive index at low frequency is 3.163 for light polarised across c and 2.833 along it. Miller's ratio, the powder's d over the cube of the mean susceptibility of 8.34, is 0.114 pm/V.", "The k-points, the basis and the real-space grids leave an error of up to about 100% of the largest entry of χ⁽²⁾. That is the program's own bound, whose part from the k-points was 2 to 25 times the true error in our tests.", "A polar vibration, at 8 cm⁻¹, is too near zero to tell whether the crystal would distort."]}, "run_times": {"this_property": ["r²SCAN DFPT Raman tensors and χ⁽²⁾ with their ground state, 2 runs (8 atoms): 12 min (4×4×4 k-mesh, 6×6×6 k-mesh for the field's response in a reduced basis) and 50 min (6×6×6 k-mesh, 1,200-point k-mesh for the field's response in a reduced basis) on 16 vCPUs."]}}